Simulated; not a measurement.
{"formula": "LaYCu2GeSi", "space_group": "P3m1", "property": "relaxed structure and formation energy", "method": {"name": "r²SCAN", "program": "dft", "known_error": "On alloys and other crystals with few anions or none in our tests, it missed measured formation enthalpies by 0.05 eV per atom and volumes by 1.5% on average. Its competing phases and elements may have used any of our builds. Put on one zero, their energies agreed within 0.13 meV per atom in nine of ten, but about one magnetic run in fifty ended in another state."}, "notes": ["A learned potential took the relaxation's first steps, and DFT finished it. No distortion of lower symmetry was looked for, except any that an order of spins or orbitals brings, so the crystal may be unstable against one.", "The hull is built from a list of measured and predicted phases of these elements, in the same method. Most of those were relaxed by a learned potential and then loosely by DFT, which in a few left the potential's cell as it was.", "In our tests the cohesive energies of 22 transition metals missed by 0.4 eV per atom on average, and a compound carries its elements' errors in proportion.", "The states at the Fermi level are averaged over about 0.1 eV.", "A label such as Cu1 counts that element's sites, in the structure's order.", "Our list of phases has no other structure of this formula, so none was compared."], "structure": {"cell": {"a": 4.206, "c": 7.928}, "sites": [["La", "1a", 0, 0, 0], ["Y", "1a", 0, 0, 0.4971], ["Cu", "1b", "1/3", "2/3", 0.2694], ["Cu", "1c", "2/3", "1/3", 0.7252], ["Ge", "1b", "1/3", "2/3", 0.7343], ["Si", "1c", "2/3", "1/3", 0.2626]], "relaxed_in": "r²SCAN", "before_relaxation": {"source": "a calculated one from the Open Quantum Materials Database", "space_group": "P3m1", "cell": {"a": 4.243, "c": 7.827}, "sites": [["La", "1a", 0, 0, 0], ["Y", "1a", 0, 0, 0.4962], ["Cu", "1b", "1/3", "2/3", 0.2696], ["Cu", "1c", "2/3", "1/3", 0.7257], ["Ge", "1b", "1/3", "2/3", 0.7333], ["Si", "1c", "2/3", "1/3", 0.2614]]}}, "values": {"formation_energy_eV_per_atom": -0.732, "energy_above_hull_meV_per_atom": 7, "cohesive_energy_eV_per_atom": 4.8, "band_gap_eV": 0.0, "states_at_fermi_level_per_eV_per_atom": 0.27, "unenhanced_sommerfeld_coefficient_mJ_per_K2_per_mol_of_atoms": 0.63, "density_g_per_cm3": 6.23, "volume_Å3_per_atom": 20.24, "magnetic_order": "none", "dimensions_of_bonding": 3, "is_polar": true, "nearest_neighbours_Å": {"Cu–Ge": 2.43, "Cu–Si": 2.43, "Y–Cu": 3.03, "La–Si": 3.2}, "neighbours": {"La": "3 Si at 3.20 Å, 3 Ge at 3.21 Å and 6 Cu (3 at 3.23 and 3 at 3.26 Å)", "Y": "6 Cu at 3.03 Å, 3 Si at 3.06 Å and 3 Ge at 3.07 Å", "Cu1": "3 Si at 2.43 Å, 3 Y at 3.03 Å and 3 La at 3.23 Å", "Cu2": "3 Ge at 2.43 Å, 3 Y at 3.03 Å and 3 La at 3.26 Å", "Ge": "3 Cu at 2.43 Å, 3 Y at 3.07 Å and 3 La at 3.21 Å", "Si": "3 Cu at 2.43 Å, 3 Y at 3.06 Å and 3 La at 3.20 Å"}, "shortest_distances_of_other_pairs_Å": {"La–Y": 3.94}, "lowest_mixture_of_other_formulas": [{"formula": "LaCuGe", "space_group": "P6_3/mmc", "share_of_atoms": 0.5, "formation_energy_eV_per_atom": -0.743, "structure_is_by_analogy": true}, {"formula": "YCuSi", "space_group": "P6_3/mmc", "share_of_atoms": 0.5, "formation_energy_eV_per_atom": -0.736, "structure_is_from": "the Materials Project"}], "energy_above_that_mixture_meV_per_atom": 7}, "notes_on_the_results": {"notes": ["The formation energy is relative to double hcp La, hcp Y (ferromagnetic in r²SCAN, unlike the real metal; the moments lower that metal by about 40 meV per Y atom), fcc Cu, diamond Ge and diamond Si.", "No lower state came from starting with parallel spins.", "Its electrons could fill whole bands, but these overlap the next by at least 1.21 eV."]}, "run_times": {"relaxation_and_ground_state": ["The learned potential PET-MAD, first guess at the structure, which DFT may not use (6 atoms): 13 s on 4 vCPUs (AMD EPYC).", "r²SCAN single point, 5 runs (6 atoms): from 10 s (375 k-points, light settings) to 22 s (972 k-points) on 4 vCPUs (AMD EPYC), summing to 78 s.", "r²SCAN relaxation (6 atoms, 375 k-points, 6 steps): 25 s on 4 vCPUs (AMD EPYC).", "r²SCAN single point with band energies (6 atoms, 450 k-points, bands at 202 k-points): 26 s on 4 vCPUs (AMD EPYC).", "Together these used 9.5 vCPU-minutes."]}}